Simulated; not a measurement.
{"formula": "Cs2ScPuBr6", "space_group": "Fm-3m", "property": "band gap", "method": {"name": "HSE06, without phonons or spin–orbit coupling", "program": "dft", "known_error": "We have no test on such magnets, and in our tests on four magnetic dioxides of actinides HSE06 missed the measured gap by 0.3 eV on average."}, "notes": ["The least direct gap is taken within one spin.", "HSE06 with spin–orbit coupling isn't set up here for magnets.", "Spin–orbit coupling, which is left out, splits a partly filled f shell, and may change this gap markedly.", "The remaining notes are on the crystal's structure and ground state.", "A partly filled 5f shell has several states in r²SCAN, and a calculation can end in one that is up to 0.1 eV per atom above the lowest, with another gap and another ranking of the magnetic orders. In our tests, r²SCAN's volumes for metals with moments on plutonium ran from 6% too small to 10% too large.", "The ground state's moments on plutonium are the spins alone, without the orbital moments that spin–orbit coupling brings. The real moments on plutonium, and their order, may be quite different, and in many such metals they vanish.", "DFT can miss strong correlation in the 5f bands of plutonium, so the real states at the Fermi level may be quite different.", "Without a U, r²SCAN+rVV10 can turn an insulating oxide or halide with moments into a metal.", "r²SCAN+rVV10 can give a metal moments that are too large, or that the real one lacks, and can choose the wrong order."], "caution": "Some of these results are doubtful; see the notes after them.", "values": {"band_gap_eV": 0.97, "gap_type": "indirect", "valence_top_at": "L", "conduction_bottom_at": "Γ", "least_direct_gap_eV": 1.27, "least_direct_gap_at": "Γ", "band_gap_with_spin_orbit_eV": null}, "structure": {"cell": {"a": 11.237}, "sites": [["Cs", "8c", 0.25, 0.25, 0.25], ["Sc", "4a", 0, 0, 0], ["Pu", "4b", 0.5, 0.5, 0.5], ["Br", "24e", 0.2401, 0, 0]], "relaxed_in": "r²SCAN+rVV10", "starting_structure": "a calculated one from the Alexandria database"}, "ground_state": {"method": "r²SCAN+rVV10", "program": "dft", "energy_above_hull_meV_per_atom": 61, "band_gap_eV": 0.0, "band_gap_with_spin_orbit_eV": 0.0, "magnetic_order": "ferromagnetic"}, "notes_on_the_results": {"notes": ["Both edges belong to the majority spin.", "HSE06's state is the lower of two that were found with the d or f orbitals filled differently, by 121 meV per atom.", "The structure was relaxed as a metal's, since r²SCAN+rVV10 leaves it no gap.", "The remaining notes are on the crystal's structure and ground state.", "Spin–orbit coupling takes the ground state's density of states at the Fermi level from 0.40 to 0.07 per eV per atom."]}, "run_times": {"this_property": ["HSE06 single point with band energies (10 atoms, 4×4×4 k-mesh, bands at 2 k-points, spin-polarised): 4.8 min on 16 vCPUs (Intel Xeon).", "HSE06 single point with band energies, 3 runs (10 atoms, 4×4×4 k-mesh, bands at 2 k-points, spin-polarised): 2.1 to 5.2 min each on 32 vCPUs (Intel Xeon), summing to 11 min.", "PBEsol+U single point, 3 runs (10 atoms, 2×2×2 k-mesh, spin-polarised): 16 to 18 s each on 4 vCPUs (Intel Xeon), summing to 51 s.", "PBEsol+U search for the lowest filling of the orbitals (10 atoms, 2×2×2 k-mesh, spin-polarised, light settings): 2.4 min on 4 vCPUs (Intel Xeon).", "Together these used 7.1 vCPU-hours."]}}